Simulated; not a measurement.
{"formula": "C18H14O2S2", "space_group": "P-1", "property": "band gap", "method": {"name": "HSE06, without phonons or spin–orbit coupling, but for the values that name the coupling", "program": "dft", "known_error": ""}, "notes": ["HSE06's band edges were sought on its k-mesh, at points where the ground state's bands lie at or near their edges, and where its own levels pointed to a narrower gap. So a place that symmetry doesn't fix is usually taken from those bands, and is only rough.", "Coordinates of k are in the reciprocal axes of the conventional cell."], "structure": {"cell": {"a": 3.784, "b": 9.793, "c": 10.636, "alpha": 112.28, "beta": 91.45, "gamma": 93.22}, "sites": [["C", "2i", 0.0198, 0.4229, 0.4742], ["C", "2i", 0.0629, 0.8275, 0.7053], ["C", "2i", 0.0674, 0.9116, 0.252], ["C", "2i", 0.1084, 0.0736, 0.8584], ["C", "2i", 0.1031, 0.6729, 0.6517], ["C", "2i", 0.1807, 0.9282, 0.8343], ["C", "2i", 0.1816, 0.646, 0.1652], ["C", "2i", 0.1982, 0.784, 0.2645], ["C", "2i", 0.3399, 0.5302, 0.1935], ["H", "2i", 0.0597, 0.6223, 0.065], ["H", "2i", 0.1809, 0.1679, 0.9517], ["H", "2i", 0.1603, 0.3801, 0.5405], ["H", "2i", 0.2429, 0.6329, 0.7203], ["H", "2i", 0.3175, 0.8924, 0.9059], ["H", "2i", 0.3292, 0.7996, 0.3619], ["H", "2i", 0.4524, 0.5652, 0.2997], ["O", "2i", 0.3584, 0.4021, 0.1135], ["S", "2i", 0.1356, 0.0821, 0.3857]], "relaxed_in": "r²SCAN+rVV10", "starting_structure": "a measured one from the Crystallography Open Database"}, "values": {"band_gap_eV": 1.29, "gap_type": "indirect", "valence_top_at": "Γ", "conduction_bottom_at": "near k = (−0.5, 0.3, 0.07)", "least_direct_gap_eV": 1.6, "least_direct_gap_at": "zone-boundary point k = (0, 0.5, 0)", "band_gap_with_spin_orbit_eV": 1.29}, "ground_state": {"method": "r²SCAN+rVV10", "program": "dft", "energy_above_hull_meV_per_atom": 237, "band_gap_eV": 0.87, "magnetic_order": "none"}, "notes_on_the_results": {"notes": ["Spin–orbit coupling doesn't change the gap in r²SCAN on this structure, and so is taken not to change HSE06's.", "The remaining notes are on the crystal's structure and ground state.", "Its volume ends 8% smaller than in the measured structure from which it began. The calculation leaves out thermal and zero-point expansion."]}, "run_times": {"this_property": ["HSE06 single point with band energies (36 atoms, 48 k-points, bands at 10 k-points): 30 s on 32 vCPUs (AMD EPYC).", "r²SCAN single point, 2 runs (36 atoms): 6 s (24 k-points) and 12 s (120 k-points) on 16 vCPUs (AMD EPYC).", "r²SCAN single point with band energies, 2 runs (36 atoms, 72 k-points): 12 s (bands at 97 k-points) and 15 s (bands at 225 k-points) on 16 vCPUs (AMD EPYC).", "r²SCAN+SOC single point with band energies (36 atoms, 48 k-points, with a search for the band edges over many further k-points): 34 s on 16 vCPUs (AMD EPYC).", "Together these used 37 vCPU-minutes.", "Of these, the runs added for a study of the band edges with spin–orbit coupling (methods run: r²SCAN, r²SCAN+SOC) used 21 vCPU-minutes.", "A calculation may also rest on runs that weren't added for it."]}}